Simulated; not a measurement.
{"formula": "Na2InCl5", "space_group": "Cmcm", "property": "orbital make-up of the electronic states", "method": {"name": "r²SCAN+rVV10, with Löwdin's projections of the states", "program": "our DFT code", "known_error": "In our tests on 61 crystals, our DFT code and VASP agreed within 0.05 eV on a centre and 1 point on a share nine times in ten, but another choice of orbitals often changes a share by 10 to 60% of itself, and typically moves a centre by 0.1 eV, or by 0.3 for an early metal's d and 0.7 for a metal's p."}, "notes": ["Our DFT code projects the states on free atoms' orbitals, made orthogonal by Löwdin's method, and our own script averages over energy, so counts and shares are approximate.", "A shell's centre is the mean energy of the middle 80% of its filled states, over all its element's atoms, and its marks are the means around their 10% and 90% points. Its count includes its share of the bonds, so a formally empty shell has one too.", "Energies are from the valence-band top, and states are counted down to −17 eV. A shell may have gaps between its marks, so its centre is a mean and needn't be a level. Weight in a distant band can pull a mark far out, and the centre too.", "The shares of the highest filled and the lowest empty state are means over any states that are degenerate with them. Those within 0.3 eV can differ, since a flatter band nearby can outweigh that state.", "The rest of the states lies in shells that aren't named, such as most elements' outer s, or in no orbital, as between the atoms. Most metals' empty p shells aren't projected on, so their neighbours' counts and shares take in part of that weight.", "These states are calculated without spin–orbit coupling, which would split In 5p.", "The remaining notes are on the crystal's structure and ground state.", "The gap of a halide in r²SCAN+rVV10 is typically 25 to 35% too narrow, by our tests."], "structure": {"cell": {"a": 5.311, "b": 13.129, "c": 12.726}, "sites": [["Na", "8f", 0, 0.1533, 0.0711], ["In", "4c", 0, 0.8142, 0.25], ["Cl", "4c", 0, 0.2867, 0.25], ["Cl", "8f", 0, 0.0535, 0.6155], ["Cl", "8f", 0, 0.3149, 0.6037]], "relaxed_in": "r²SCAN+rVV10", "starting_structure": "a calculated one from the Alexandria database"}, "values": {"filled_shells": {"In 5s": {"electrons_per_atom": 0.8, "centre_eV": -5.92, "lower_mark_eV": -14.2, "upper_mark_eV": -3.7}, "In 5p": {"electrons_per_atom": 1.4, "centre_eV": null, "lower_mark_eV": null, "upper_mark_eV": -1.9}, "Cl 3p": {"electrons_per_atom": 5.6, "centre_eV": -1.24, "lower_mark_eV": -2.9, "upper_mark_eV": -0.3}}, "shares_within_0.3_eV_of_the_valence_band_top_percent": {"Cl 3p": 98, "the rest": 1}, "shares_within_0.3_eV_of_the_conduction_band_bottom_percent": {"In 5s": 50, "Cl 3p": 33, "In 5p": 1, "the rest": 16}, "shares_of_the_highest_filled_state_percent": {"Cl 3p": 97, "the rest": 2}, "shares_of_the_lowest_empty_state_percent": {"In 5s": 48, "Cl 3p": 30, "the rest": 22}}, "ground_state": {"method": "r²SCAN+rVV10", "program": "our DFT code", "energy_above_hull_meV_per_atom": 55, "magnetic_order": "none"}, "notes_on_the_results": {"notes": ["Part of In 5p lies far down, among the s bands, which pull its lower mark down to −13.8 eV, and can pull its centre too, which comes out at −6.85 eV, so neither is given as a value."]}, "run_times": {"this_property": ["Our DFT code, r²SCAN+rVV10 single point with density of states (16 atoms, 75 k-points, 605-point k-mesh for the density of states): 66 s on 16 vCPUs (Intel Xeon)."]}}